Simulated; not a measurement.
{"series": "adsorption of a growth species, as the reaction changes (crystal: InAs; face: (110); cover: none)", "what_changes": "the reaction", "about": "These values are gathered from the members' own records, and the series may have further members that aren't given here. A pair of members is compared in the methods that have both. The methods disagree on it if two put it in opposite orders, each by more than any stated margin, and it's otherwise too close to tell if one is within that margin. Signs are counted likewise. A percentage is null where the mean size is within the margin. Agreement between methods doesn't show that they're right.", "quantities": [{"quantity": "the adsorption energy, in eV", "methods_and_checks": ["Plane-wave PAW DFT on slabs in the DFT code, with no zero-point terms. A learned potential proposed the structures, r²SCAN+rVV10 converged them, and any other method is a single point on those. This sort of step hasn't been checked against measurements. Where 17 of our saddles' energies from the gas were set against experiments, mostly for small molecules on silicon and metals, r²SCAN+rVV10 was off by 0.38 eV on average (70% of their mean size), and too low in 16. On the same structures the error was 0.30 eV (55%) in rev-vdW-DF2, 0.28 eV (51%) in RPBE. RPBE has no dispersion term, so can put a state that dispersion binds, as it does a large adsorbed molecule, far too high. The methods' agreement is therefore also counted without it."], "members": [{"member": "As₂(g) → As₂*", "note": "Its own record lists a doubt.", "r²SCAN+rVV10": -1.26, "HSE06-D3(BJ)": -1.64, "rev-vdW-DF2": -1.13, "RPBE": -0.32, "ωB97M-V": -0.92}, {"member": "As₄(g) → As₄*", "r²SCAN+rVV10": -0.8, "HSE06-D3(BJ)": -1.22, "rev-vdW-DF2": -0.73, "RPBE": 0.13, "ωB97M-V": -0.73}, {"member": "GaCH₃(g) → GaCH₃*", "r²SCAN+rVV10": -1.72, "HSE06-D3(BJ)": -1.73, "rev-vdW-DF2": -1.46, "RPBE": -1.01, "ωB97M-V": -1.37}, {"member": "GaCl(g) → GaCl*", "r²SCAN+rVV10": -1.41, "HSE06-D3(BJ)": -1.47, "rev-vdW-DF2": -1.12, "RPBE": -0.46, "ωB97M-V": -1.15}, {"member": "InCH₃(g) → InCH₃*", "r²SCAN+rVV10": -1.81, "HSE06-D3(BJ)": -1.85, "rev-vdW-DF2": -1.52, "RPBE": -1.0, "ωB97M-V": -1.56}, {"member": "InCl(g) → InCl*", "r²SCAN+rVV10": -1.58, "HSE06-D3(BJ)": -1.68, "rev-vdW-DF2": -1.26, "RPBE": -0.53, "ωB97M-V": -1.43}, {"member": "P₂(g) → P₂*", "r²SCAN+rVV10": -0.92, "HSE06-D3(BJ)": -1.13, "rev-vdW-DF2": -0.81, "RPBE": -0.29, "ωB97M-V": -0.48}, {"member": "Sb₂(g) → Sb₂*", "note": "Its own record lists a doubt. It opens a bond of the surface's as it binds.", "r²SCAN+rVV10": -1.95, "HSE06-D3(BJ)": -2.39, "rev-vdW-DF2": -1.82, "RPBE": -1.1, "ωB97M-V": -1.79}], "agreement": {"margin": 0.03, "all methods but RPBE": {"on_each_member's_sign": {"agree": 8, "disagree": 0}, "on_each_pair's_order": {"agree": 25, "disagree": 3}}, "all methods": {"on_each_member's_sign": {"agree": 7, "disagree": 1}, "on_each_pair's_order": {"agree": 23, "disagree": 3, "too_close_to_tell": 2}}, "HSE06-D3(BJ) against r²SCAN+rVV10": {"on_each_member's_sign": {"agree": 8, "disagree": 0}, "on_each_pair's_order": {"agree": 26, "disagree": 2}, "mean_difference": -0.207, "mean_absolute_difference_as_percent_of_the_mean_size": 14.5, "mean_absolute_difference_in_changes_between_members_as_percent_of_their_mean_size": 42.6}, "rev-vdW-DF2 against r²SCAN+rVV10": {"on_each_member's_sign": {"agree": 8, "disagree": 0}, "on_each_pair's_order": {"agree": 27, "disagree": 0, "too_close_to_tell": 1}, "mean_difference": 0.2, "mean_absolute_difference_as_percent_of_the_mean_size": 14.0, "mean_absolute_difference_in_changes_between_members_as_percent_of_their_mean_size": 23.2}, "ωB97M-V against r²SCAN+rVV10": {"on_each_member's_sign": {"agree": 8, "disagree": 0}, "on_each_pair's_order": {"agree": 26, "disagree": 2}, "mean_difference": 0.253, "mean_absolute_difference_as_percent_of_the_mean_size": 17.6, "mean_absolute_difference_in_changes_between_members_as_percent_of_their_mean_size": 29.5}, "RPBE against r²SCAN+rVV10": {"on_each_member's_sign": {"agree": 7, "disagree": 1}, "on_each_pair's_order": {"agree": 26, "disagree": 0, "too_close_to_tell": 2}, "mean_difference": 0.859, "mean_absolute_difference_as_percent_of_the_mean_size": 60.0, "mean_absolute_difference_in_changes_between_members_as_percent_of_their_mean_size": 32.8}}}]}